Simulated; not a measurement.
{"formula": "Cs3ZnCl5", "space_group": "I4/mcm", "property": "Seebeck coefficient against doping and temperature", "of": {"carriers": "holes"}, "method": {"name": "Boltzmann equation at a constant relaxation time, on r²SCAN's bands with spin–orbit coupling and without rVV10", "program": "The DFT code and BoltzTraP2 26.3.1", "known_error": "In our only tests with gaps over 1 eV in r²SCAN, on three oxides and TiCoSb, whose gaps reach 2.2 eV, it fell short of all 14 measured coefficients, typically by a third."}, "notes": ["BoltzTraP2 interpolated the bands from 68 k-points that symmetry leaves distinct, and misses further points near the edges by about 2 meV.", "Each mass is that of one parabolic band with as many holes and the same conductivity or Seebeck coefficient.", "The values without an axis are for grains of all orientations side by side.", "While one sign of carrier conducts, the coefficient depends on how the relaxation time changes with energy, and not on its length. The second set of values has scattering in proportion to the density of states, which in doped crystals missed measurements by more, nearly always falling short, and sometimes had the wrong sign.", "Doping only moves the Fermi level in the static crystal's bands, which is crude at 10²¹ per cm³. Phonon drag and polarons are left out, and whether the crystal can be so doped or so heated isn't calculated.", "The remaining notes are on the crystal's structure and ground state.", "The gap of a halide in r²SCAN+rVV10 is typically 25 to 35% too narrow, by our tests."], "caution": "Some of these results are doubtful; see the notes after them.", "values": {"net_doping_per_cm3": [1e+18, 1e+19, 1e+20, 1e+21], "seebeck_coefficient_microvolt_per_K": {"300 K": [765, 567, 369, 171], "600 K": [803, 604, 405, 204], "900 K": [819, 621, 422, 220]}, "seebeck_coefficient_with_scattering_by_density_of_states_microvolt_per_K": {"300 K": [706, 508, 315, 150], "600 K": [789, 591, 393, 197], "900 K": [814, 616, 418, 218]}, "seebeck_coefficient_by_axis_microvolt_per_K": {"a": {"300 K": [759, 561, 363, 162], "600 K": [791, 592, 393, 190], "900 K": [808, 609, 410, 208]}, "c": {"300 K": [857, 659, 463, 282], "600 K": [882, 684, 485, 280], "900 K": [872, 674, 475, 271]}}, "conductivity_over_relaxation_time_1e18_per_ohm_m_s": {"300 K": [0.0053, 0.052, 0.52, 4.8], "600 K": [0.0038, 0.038, 0.38, 3.5], "900 K": [0.0029, 0.029, 0.29, 2.7]}, "conductivity_over_relaxation_time_by_axis_1e18_per_ohm_m_s": {"a": {"300 K": [0.0074, 0.074, 0.73, 6.7], "600 K": [0.0049, 0.049, 0.49, 4.5], "900 K": [0.0035, 0.035, 0.35, 3.2]}, "c": {"300 K": [0.00096, 0.0096, 0.097, 1.0], "600 K": [0.0015, 0.015, 0.15, 1.6], "900 K": [0.0015, 0.015, 0.15, 1.6]}}, "fermi_level_below_the_valence_band_top_eV": {"300 K": [-0.17, -0.11, -0.05, 0.02], "600 K": [-0.39, -0.27, -0.15, -0.02], "900 K": [-0.62, -0.45, -0.27, -0.08]}, "conductivity_mass_in_electron_masses": {"300 K": [5.4, 5.4, 5.4, 5.8], "600 K": [7.5, 7.5, 7.5, 8.0], "900 K": [9.8, 9.8, 9.9, 11]}, "seebeck_mass_in_electron_masses": {"300 K": [8.2, 8.2, 8.2, 7.4], "600 K": [5.5, 5.5, 5.4, 5.0], "900 K": [4.2, 4.1, 4.1, 3.8]}, "highest_power_factor_over_relaxation_time_1e10_W_per_m_K2_s": {"300 K": 14, "600 K": 15, "900 K": 13}, "doping_at_that_power_factor_per_cm3": {"300 K": 8e+20, "600 K": 1e+21, "900 K": 1e+21}, "seebeck_coefficient_at_that_power_factor_microvolt_per_K": {"300 K": 187, "600 K": 204, "900 K": 220}, "gap_of_these_bands_eV": 5.11}, "structure": {"cell": {"a": 9.095, "c": 14.392}, "sites": [["Cs", "4a", 0, 0, 0.25], ["Cs", "8h", 0.161, 0.661, 0], ["Zn", "4b", 0, 0.5, 0.25], ["Cl", "4c", 0, 0, 0], ["Cl", "16l", 0.1423, 0.6423, 0.342]], "relaxed_in": "r²SCAN+rVV10", "starting_structure": "a measured one from the Crystallography Open Database"}, "ground_state": {"method": "r²SCAN+rVV10", "program": "dft", "energy_above_hull_meV_per_atom": 0, "magnetic_order": "none"}, "notes_on_the_results": {"notes": ["The holes are so heavy that they may hop rather than move in bands, which the calculation assumes.", "The bands have a gap of 5.11 eV, against a gap of 5.14 eV without spin–orbit coupling.", "Within 0.3 eV of their top, the valence bands have maxima at Γ (one valley), at Γ (one valley, 0.03 eV lower), at the zone-boundary point k = (0.5, 0.5, 0.5) (one valley, 0.05 eV lower), at the zone-boundary point k = (0, 0, 1) (one valley, 0.10 eV lower) and further off at other points. Here k is in the reciprocal axes of the conventional cell. Valleys with a barrier of under 15 meV between them count as one.", "The highest power factor is sought among the dopings of 10¹⁷ to 10²¹ per cm³ that give the coefficient the carriers' own sign, and leave the Fermi level within 0.5 eV of the gap. At 600 and 900 K it is still rising at one of those limits."]}, "run_times": {"this_property": ["r²SCAN single point, 2 runs (18 atoms): 13 s (16 k-points) and 20 s (75 k-points) on 4 vCPUs (AMD EPYC).", "r²SCAN single point with band energies (18 atoms, 16 k-points, bands at 37 k-points): 11 s on 16 vCPUs (AMD EPYC).", "r²SCAN single point with band energies (18 atoms, 16 k-points, bands at 17 k-points): 23 s on 4 vCPUs (AMD EPYC).", "r²SCAN+SOC single point with band energies, 3 runs (18 atoms, 16 k-points): from 14 s (bands at 17 k-points) to 71 s (bands at 67 k-points) on 16 vCPUs (AMD EPYC), summing to 1.7 min.", "BoltzTraP2, band interpolation and Boltzmann transport (18 atoms, 20 bands, 68 irreducible k-points): 5 s on 4 vCPUs (AMD EPYC).", "BoltzTraP2, band interpolation and search for valleys (18 atoms, 20 bands, 68 irreducible k-points): 2 s on 4 vCPUs (AMD EPYC).", "Together these used 35 vCPU-minutes."]}}